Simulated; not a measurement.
{"formula": "In5GaSn2", "space_group": "Pbam", "property": "band gap", "method": {"name": "HSE06, without phonons or spin–orbit coupling", "program": "dft", "known_error": "In our tests HSE06 closed several narrow gaps, of up to 0.3 eV, and an optical one of 0.75 eV. A zero can also be false where the real crystal has a lower symmetry."}, "notes": ["The remaining notes are on the crystal's structure and ground state.", "r²SCAN puts grey tin, the reference for Sn, about 0.1 eV per atom too far below white tin, the metal (against the real difference in Mehl et al., arXiv:2010.07168). So a metal's formation energy can be about 0.1 eV too high for each Sn atom, as our fit to measured intermetallics also finds, with a wide scatter. That changes its energy above the hull only where elemental Sn is a competing phase."], "structure": {"cell": {"a": 8.479, "b": 14.364, "c": 3.361}, "sites": [["In", "2a", 0, 0, 0], ["In", "4g", -0.0047, 0.2324, 0], ["In", "4h", 0.2205, 0.3798, 0.5], ["Ga", "2c", 0, 0.5, 0], ["Sn", "4h", 0.2255, 0.6162, 0.5]], "relaxed_in": "r²SCAN", "starting_structure": "a calculated one from the Alexandria database"}, "values": {"band_gap_eV": 0.0, "band_gap_with_spin_orbit_eV": null}, "ground_state": {"method": "r²SCAN", "program": "dft", "energy_above_hull_meV_per_atom": 94, "band_gap_eV": 0.0, "band_gap_with_spin_orbit_eV": 0.0, "magnetic_order": "none"}, "notes_on_the_results": {"notes": ["HSE06 with spin–orbit coupling wasn't run, since so plain a metal would have no gap with it either."]}, "run_times": {"this_property": ["HSE06 single point with band energies (16 atoms, 42 k-points, bands at 11 k-points): 50 s on 32 vCPUs (Intel Xeon)."]}}